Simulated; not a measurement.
{"property": "capture of carriers at a defect's level", "host": "α-Al₂O₃", "formula": "Al2O3", "space_group": "R-3c", "defect": "F on a site of O next to La on a site of Al", "symbol": "F_O–La_Al", "level": "(-1/-2)", "series": ["Capture at the levels of F_O–La_Al in α-Al₂O₃", "Capture at the (-1/-2) level of F_O in α-Al₂O₃, alone and with a neighbouring defect", "Capture at the (-1/-2) level of La_Al in α-Al₂O₃, alone and with a neighbouring defect"], "method": "Every value is calculated by DFT, and not measured, in our plane-wave PAW DFT code. Each is under its method's name: the screened hybrid HSE06; DD-r²SCAN, which is r²SCAN with a share of 1/ε∞ = 0.322 of unscreened exact exchange; the middle-range hybrid HISS; or plain r²SCAN, whose gap is too narrow. The cell has 190 sites, on r²SCAN's lattice, with one mean-value k-point and smooth cutoffs centred on 510 eV (HSE06 and HISS) and 570 eV (DD-r²SCAN and r²SCAN). Each charge's start came from a search of many sites, shapes and spins in r²SCAN and HSE06, on an earlier build. HSE06 relaxed those starts. To find two states that a downhill path joins, one charge's structure is then given the other charge and relaxed. Each method relaxed both states at those spins, and followed each along the line through the minima, with closed shells kept unpolarised. Lower electronic states were searched for at both minima's structures, and not at the other points. The points take a looser SCF tolerance than the default, which moved a test's energy by under 0.2 meV. Where the carrier leaves its orbital on the defect, the difference of the two curves is extended as a straight line. Levels have Kumagai and Oba's correction (Phys. Rev. B 89, 195205), and count from that method's own band edges. The ions beyond the cell are added, as a second vibration that a point charge displaces, to the relaxation energies, Huang–Rhys factors, light, barriers and cross-sections. Cross-sections follow Alkauskas, Yan and Van de Walle (Phys. Rev. B 90, 075202), on each method's anharmonic curves. All take HSE06's electron–phonon coupling with the bands within 26 meV of the edge, uncorrected for the cell's charge, and a point charge's Sommerfeld factor at HSE06's harmonic mean mass. That analysis is by our own code. There is no spin–orbit coupling, dispersion term, vibrational entropy or narrowing of the gap by vibrations.", "lab_check": {"result": "This kind missed most of the marks that were set before it was compared with measurements. Only its levels passed. The figures are HSE06's, mostly for Si, Ge and GaN, and no gate oxide or silicon nitride was checked.", "levels": "Passed in HSE06 and DD-r²SCAN, and missed in the other two. 55 of 57 were found, and missed by 0.13 eV on average (10% of the gap), and by up to 0.67. DD-r²SCAN's missed by 0.13, HISS's by 0.18 and r²SCAN's by 0.28. Differences within a host missed by 0.14 eV, which is 90% of their mean size, though those over 0.2 eV had the right sign in 93% of pairs. The only three in oxides (Ga₂O₃ and ZnO) were all about 0.4 eV too shallow (34 to 71% of their depth). HSE06's gaps of GaN and AlN are 8% too narrow, and the other hybrids' 5 to 16% too wide. Oxides' gaps may be further off.", "relaxation_energies": "Missed. 20 were too large by 0.17 eV on average (53% of the measured mean), as an offset and not a factor, and the other hybrids' were larger still. In GaN about 0.07 eV of that comes from how the measured ones are defined. Changes within a host were good to 28%, and those over 0.1 eV had the right sign in 96% of pairs. Ten phonon energies were 37% too low, largely as they leave out the ions beyond the cell.", "light": "Missed. All 16 energies were too low, by 0.45 eV on average (17%; DD-r²SCAN's missed by 12% and HISS's by 11%) and by up to 1.3 in ZnO, though changes over 0.2 eV within a host all had the right sign. Ten widths in GaN were within 11% on average, but their order was unreliable.", "cross_sections": "Missed badly. 30 of 44 got a value. The 16 that release under three times their relaxation energy were off by a median factor of 10, and by up to 10⁵. The other 14 were off by a median factor of about 6,000, and by up to 10¹⁰ or more, nearly all too low, as were all 7 at attractive centres.", "barriers": "Missed. The cross-sections' own had a value for only 11, which missed by 0.02 eV on average, or as much as their size. Of the 16 classical barriers on the curves, 8 were under 0.1 eV, and the rest were 0.12 to 2.3 eV. So a high barrier or a small cross-section here doesn't show that the real capture is slow."}, "known_error": "A random sample, of 69 levels of 25 defects, was repeated in HSE06 in a cell about twice as large, at one k-point. In gaps over 2 eV the levels moved by 0.3% of the gap on average, the relaxation energies by 1.5% of their mean and the barriers by 5% of theirs. In narrower gaps those were 1.3%, 7% and 27%, the last mostly in a few cases. Cross-sections typically moved under twofold, but at worst by over 10⁵ (in Ge). By the later, fuller set of those repeats, about one in nine distances between the minima, and one in seven Huang–Rhys factors, moved by 10% or more. Searching 26 crossings in all coordinates changed their barriers by about 20% of their mean, and lowered 5 by over 0.1 eV. In a small cell, VASP's HSE06 repeated 172 sums of the two relaxation energies to 0.3% of their mean in the wider gaps, and to 0.5% in the narrower. In one more it ended in another electronic state, and was 55% higher. A barrier that rests on an extended curve is rough. Searching 61 defects again, with three times the random moves, found a lower state at 7 of their 183 stable charges (4%).", "definitions": "Q is the mass-weighted distance along the straight line from the higher charge's minimum (x = 0) to the lower's (x = 1). A charge's relaxation energy is its energy at the other's structure above its own minimum. Its phonon energy is from the cell's curvature along Q about that minimum, and its Huang–Rhys factor counts the phonons in its relaxation. A barrier on the curves is the least classical energy at which the two states meet, with the carrier at its band's edge. Tunnelling or a crossing off the line can make a real activation energy far lower, and a repulsive centre's field adds to it. Marcus's is (released − λ)²/4λ, for the mean relaxation energy λ, where the two are within twofold. A capture is inverted if it releases more than the final charge's relaxation energy. Light's energies are vertical ones, between the level and that band's edge. They're given where they lie in the gap and both charges keep the carrier on the defect, and don't show that it glows. A width is at half height, for a Gaussian. It takes one vibration along the line for all those in the cell, and so is narrower than they would give wherever soft and stiff ones both take part. A cross-section is for direct capture by many phonons alone, into one final structure, and is the coefficient over √(3kT/m), with the density-of-states mass. It leaves out capture through excited or hydrogen-like states, other vibrations, Auger capture and light, so a real one can be far larger. The carrier is taken to be in its band, though many oxides trap holes by themselves. A host's atom between the sites, with an empty site beside it, has sometimes just swung aside by about 1 Å, with its bonds whole. A small v is a vacancy.", "notes_with_values_in_HSE06_unless_they_name_another_method": ["Some of these results are doubtful; see the notes after them."], "band_gap_eV": {"HSE06": 8.11, "DD-r²SCAN": 10.15, "HISS": 9.45, "r²SCAN": 7.15}, "level_above_valence_band_eV": {"HSE06": 7.42, "DD-r²SCAN": 8.48, "HISS": 8.13, "r²SCAN": 6.57}, "distance_between_the_minima_u½Å": {"HSE06": 2.51, "DD-r²SCAN": 2.59, "HISS": 2.59, "r²SCAN": 2.4}, "longest_move_of_an_atom_Å": {"HSE06": 0.21, "DD-r²SCAN": 0.2, "HISS": 0.2, "r²SCAN": 0.21}, "part_of_each_relaxation_energy_from_ions_beyond_the_cell_eV": 0.39, "states": [{"charge": -1, "net_spin_μB": 0, "structure_in_HSE06": "One La lies 0.61 Å from a 6-fold site of Al, with 8 O at 2.18 to 2.94 Å and 1 F at 2.33 Å. One F lies between the sites, with 2 Al at 1.81 to 2.03 Å, 4 O at 2.17 to 2.29 Å and 1 La at 2.33 Å. A 4-fold site of O is empty, 1.51 Å from the La and 1.51 Å from the F. Those two atoms are 2.33 Å apart.", "relaxation_energy_eV": {"HSE06": 1.33, "DD-r²SCAN": 1.4, "HISS": 1.4, "r²SCAN": 1.29}, "phonon_energy_meV": {"HSE06": 35, "DD-r²SCAN": 35, "HISS": 35, "r²SCAN": 36}, "Huang_Rhys_factor": {"HSE06": 30.0, "DD-r²SCAN": 32.0, "HISS": 32.0, "r²SCAN": 29.0}}, {"charge": -2, "net_spin_μB": 1, "structure_in_HSE06": "One La lies 0.60 Å from a 6-fold site of Al, with 8 O at 2.22 to 3.00 Å, 1 F at 2.39 Å and 2 Al at 2.78 to 2.84 Å. One F lies between the sites, with 2 Al at 1.82 to 1.88 Å, 5 O at 2.18 to 2.33 Å and 1 La at 2.39 Å. A 4-fold site of O is empty, 1.39 Å from the La and 1.72 Å from the F. Those two atoms are 2.39 Å apart.", "relaxation_energy_eV": {"HSE06": 1.4, "DD-r²SCAN": 1.51, "HISS": 1.5, "r²SCAN": 1.35}, "phonon_energy_meV": {"HSE06": 38, "DD-r²SCAN": 38, "HISS": 38, "r²SCAN": 38}, "Huang_Rhys_factor": {"HSE06": 30.0, "DD-r²SCAN": 33.0, "HISS": 33.0, "r²SCAN": 29.0}}], "electron_capture": {"reaction": "F_O–La_Al(-1) + e⁻ → F_O–La_Al(-2)", "centre": "repulsive", "energy_released_eV": {"HSE06": 0.69, "DD-r²SCAN": 1.67, "HISS": 1.32, "r²SCAN": 0.58}, "barrier_on_the_curves_eV": {"HSE06": 0.09, "DD-r²SCAN": 0.0, "HISS": 0.01}, "Marcus's_barrier_eV": {"HSE06": 0.08, "DD-r²SCAN": 0.01, "HISS": 0.0, "r²SCAN": 0.1}, "emitted_light_eV": {"DD-r²SCAN": 0.16}, "absorbed_light_that_frees_the_carrier_eV": {"HSE06": 2.02, "DD-r²SCAN": 3.07, "HISS": 2.72, "r²SCAN": 1.87}, "direct_multiphonon_cross_section_at_300_K_cm²": {"HSE06": 3.2e-19, "DD-r²SCAN": 6.7e-18, "HISS": 5.8e-18, "r²SCAN": 1.5e-19}, "its_range_among_the_hybrids_in_decades": 1.3, "in_HSE06": {"coupling_eV_per_u½Å": 0.01, "coupling_taken_at": "F_O–La_Al(-2)", "Sommerfeld_factor_at_300_K": 0.011, "coefficient_at_300_K_cm³_per_s": 6.1e-12, "cross_section_cm²": {"150 K": 4.3e-20, "450 K": 9e-19}, "its_activation_energy_near_300_K_eV": 0.07}}, "hole_capture": {"reaction": "F_O–La_Al(-2) + h⁺ → F_O–La_Al(-1)", "centre": "attractive", "energy_released_eV": {"HSE06": 7.42, "DD-r²SCAN": 8.48, "HISS": 8.13, "r²SCAN": 6.57}, "barrier_on_the_curves_eV": {"HSE06": "over 2.5", "DD-r²SCAN": "over 2.5", "HISS": "over 2.5", "r²SCAN": "over 2.5"}, "Marcus's_barrier_eV": {"HSE06": "over 2.5", "DD-r²SCAN": "over 2.5", "HISS": "over 2.5", "r²SCAN": "over 2.5"}, "emitted_light_eV": {"HSE06": 6.1, "DD-r²SCAN": 7.07, "HISS": 6.72, "r²SCAN": 5.28}, "its_width_at_0_K_eV": {"HSE06": 0.64, "DD-r²SCAN": 0.65, "HISS": 0.65, "r²SCAN": 0.64}, "absorbed_light_that_frees_the_carrier_eV": {"DD-r²SCAN": 9.99}, "doubts_on_the_cross_section": "In HSE06 the capture releases over three times its relaxation energy, where one vibration gives far too little, and other routes usually take over. An attractive centre often captures much faster through its hydrogen-like states.", "direct_multiphonon_cross_section_at_300_K_cm²": {"HSE06": "under 1e-24", "DD-r²SCAN": "under 1e-24", "HISS": "under 1e-24", "r²SCAN": "under 1e-24"}, "in_HSE06": {"coupling_eV_per_u½Å": 0.015, "coupling_taken_at": "F_O–La_Al(-1)", "Sommerfeld_factor_at_300_K": 31.0}}, "agreement_between_methods": {"the_level_lies": {"in the gap's upper half": "HSE06, DD-r²SCAN, HISS and r²SCAN"}, "the_lower_barrier_on_the_curves_is": {"the electron's": "HSE06, DD-r²SCAN, HISS and r²SCAN"}, "the_electron's_capture_is": {"not inverted": "HSE06, HISS and r²SCAN", "inverted": "DD-r²SCAN"}, "the_hole's_capture_is": {"inverted": "HSE06, DD-r²SCAN, HISS and r²SCAN"}, "range_of_λ_among_the_hybrids_as_percent_of_its_mean": 7}, "atoms_in_HSE06": {"orbital_that_takes_the_carrier": "By Löwdin's projections at x = 0.5 and one k-point, which can make like atoms differ, it has 47% on La1 (mostly d), 18% on Al4 (mostly p) and 10% on Al1 (mostly p), and 1% on the half of the atoms that is furthest from the defect.", "bonds_and_near_distances_that_change_most_Å_from_-1_to_-2": ["O8–La1 2.794 → 2.999", "O9–La1 2.935 → 3.122", "La1–Al4 2.95 → 2.78", "Al3–F1 2.034 → 1.880", "O10–La1 3.276 → 3.422", "O8–Al1 2.037 → 2.164", "O7–La1 3.063 → 2.954"], "columns": "atom | place at x = 0, in Å from the defect's middle | move to x = 1, in Å | moments at x = 0 and 1, in μB", "nearest_atoms": ["La1 | 0.32 -1.16 -0.13 | -0.11 0.09 0.07 | 0.00 0.36", "F1 | 0.19 1.08 0.51 | 0.10 0.15 0.10 | 0.00 0.04", "Al1 | 0.36 1.57 -1.22 | -0.01 -0.04 0.04 | 0.00 0.09", "Al2 | -1.91 0.17 -1.68 | 0.04 0.07 0.02 | 0.00 0.02", "Al3 | 0.41 1.41 2.51 | 0.01 0.00 -0.03 | 0.00 0.01", "Al4 | -2.09 0.14 0.97 | 0.03 -0.02 0.04 | 0.00 0.20", "O1 | -1.40 1.61 1.90 | -0.01 0.00 0.02 | 0.00 0.02", "O2 | -0.53 -3.14 -0.41 | 0.03 0.00 -0.02 | 0.00 0.01", "O3 | 2.48 -1.17 -0.41 | -0.05 0.02 -0.01 | 0.00 0.01", "O4 | 1.38 -0.09 1.97 | 0.00 -0.03 0.02 | 0.00 0.00", "O5 | 2.22 1.35 -0.45 | 0.03 0.00 -0.02 | 0.00 0.01", "O6 | -0.38 3.08 -0.44 | -0.01 0.01 -0.01 | 0.00 0.00", "O7 | -2.74 -1.24 -0.36 | 0.01 -0.03 0.00 | 0.00 0.03", "O8 | 1.14 0.15 -2.46 | 0.08 0.00 -0.15 | 0.00 0.04", "O9 | 1.31 -2.64 -2.46 | 0.02 -0.02 -0.04 | 0.00 0.00", "O10 | 1.86 -4.04 -0.38 | 0.01 -0.01 -0.01 | 0.00 0.00"]}, "curves_in_HSE06": {"columns": "x | Q in u½Å | the cell's energy in eV above its own minimum, of F_O–La_Al(-1) | of F_O–La_Al(-2). Brackets mark a point that the curve leaves out, as one charge's electrons are changing their state there or before it, and a dash one that wasn't obtained.", "points": ["-1.68 | -4.22 | 2.589 | –", "-1.23 | -3.09 | 1.398 | –", "-0.80 | -2.02 | 0.599 | –", "-0.39 | -0.97 | 0.140 | (1.678)", "0.00 | 0.00 | 0.000 | 1.006", "0.25 | 0.63 | 0.058 | 0.575", "0.50 | 1.25 | 0.233 | 0.259", "0.75 | 1.88 | 0.524 | 0.066", "1.00 | 2.51 | 0.932 | 0.000", "1.37 | 3.43 | 1.741 | 0.145", "1.74 | 4.38 | 2.842 | 0.606", "2.12 | 5.33 | 4.229 | 1.407", "2.52 | 6.32 | 5.970 | 2.607"]}, "host_crystal": {"primitive_cell_Å": ["-4.7596 0.0000 0.0000", "2.3798 -4.1219 0.0000", "-2.3798 1.3740 4.3321"], "supercell_matrix": [[-2, -3, -1], [0, 2, -1], [3, 0, -1]], "nearest_image_Å": 12.7, "means_over_directions_in_r²SCAN": {"optical_permittivity": 3.1, "static_permittivity": 10.1, "mean_longitudinal_optical_phonon_meV": 108}, "masses_of_one_band_and_valley_in_HSE06": {"electron": {"density_of_states": 0.38, "harmonic_mean": 0.38}, "hole": {"density_of_states": 2.1, "harmonic_mean": 0.9}}}, "notes_on_the_results": {"notes_with_values_in_HSE06_unless_they_name_another_method": ["In F_O–La_Al(-1), F has left its site.", "In F_O–La_Al(-2), F has left its site."]}, "run_times": ["HSE06 relaxation and search for lower electronic states in our DFT code, 3 runs (190 atoms): 19 to 24 s each on one H100.", "HSE06 in our DFT code: both charges' relaxations, the points of both curves, and the searches for lower electronic states (190 atoms): 173 s on one H100.", "HSE06 relaxation of the perfect supercell, and band edges in the primitive cell, in our DFT code (190 atoms): 22 s on one H200.", "HSE06 electron–phonon couplings with the band edges in our DFT code (190 atoms): 104 s on one H100.", "DD-r²SCAN in our DFT code: both charges' relaxations, the points of both curves, and the searches for lower electronic states (190 atoms): 224 s on one H100.", "DD-r²SCAN relaxation of the perfect supercell, and band edges in the primitive cell, in our DFT code (190 atoms): 15 s on one H100.", "HISS in our DFT code: both charges' relaxations, the points of both curves, and the searches for lower electronic states (190 atoms): 222 s on one H100.", "HISS relaxation of the perfect supercell, and band edges in the primitive cell, in our DFT code (190 atoms): 28 s on one H200.", "r²SCAN in our DFT code: both charges' relaxations, the points of both curves, and the searches for lower electronic states (190 atoms): 666 s on 32 vCPUs (Intel Xeon 6975P-C).", "r²SCAN relaxation of the perfect supercell, and band edges in the primitive cell, in our DFT code (190 atoms): 20 s on 32 vCPUs (Intel Xeon)."]}